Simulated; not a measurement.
{"series": "dissociative adsorption, as the face changes (reaction: H₂O(g) → OH* + H*; crystal: Si; cover of the other sites: none)", "what_changes": "the face", "about": "These values are gathered from the members' own records, and the series may have further members that aren't given here. A pair of members is compared in the methods that have both. The methods disagree on it if two put it in opposite orders, each by more than any stated margin, and it's otherwise too close to tell if one is within that margin. Signs are counted likewise. A percentage is null where the mean size is within the margin. Agreement between methods doesn't show that they're right.", "quantities": [{"quantity": "the barrier from the lowest earlier minimum on the surface to the saddle, in eV", "methods_and_checks": ["Plane-wave PAW DFT on slabs in the DFT code, with no zero-point terms. A learned potential proposed the structures, r²SCAN+rVV10 converged them, and any other method is a single point on those. This sort of step missed our check against measurements. Against 3 measured activation energies of hydrides' and HCl's sticking on Si(001) and Ge(001), with zero-point terms added and the lowest of our mechanisms for each, r²SCAN+rVV10 was off by 0.33 eV on average (98% of their mean size), and too low in each. On the same structures the error was 0.26 eV (77%) in HSE06-D3(BJ), 0.21 eV (62%) in rev-vdW-DF2, 0.19 eV (57%) in RPBE. An apparent activation energy of sticking is only a rough measure of the saddle's energy from the gas. RPBE has no dispersion term, so can put a state that dispersion binds, as it does a large adsorbed molecule, far too high. The methods' agreement is therefore also counted without it."], "members": [{"member": "(001)-2×1 with rebonded SB steps, at two neighbouring rebonded atoms at a step's foot (bare Si and bare Si)", "note": "Its own record lists a doubt.", "r²SCAN+rVV10": 0.1, "HSE06-D3(BJ)": 0.19, "rev-vdW-DF2": 0.11, "RPBE": 0.16}, {"member": "(001)-2×1, at the two atoms of one dimer (bare Si and bare Si)", "r²SCAN+rVV10": 0.36, "HSE06-D3(BJ)": 0.46, "rev-vdW-DF2": 0.35, "RPBE": 0.39}], "agreement": {"margin": 0.03, "all methods but RPBE": {"on_each_member's_sign": {"agree": 2, "disagree": 0}, "on_each_pair's_order": {"agree": 1, "disagree": 0}}, "all methods": {"on_each_member's_sign": {"agree": 2, "disagree": 0}, "on_each_pair's_order": {"agree": 1, "disagree": 0}}, "HSE06-D3(BJ) against r²SCAN+rVV10": {"on_each_member's_sign": {"agree": 2, "disagree": 0}, "on_each_pair's_order": {"agree": 1, "disagree": 0}, "mean_difference": 0.095, "mean_absolute_difference_as_percent_of_the_mean_size": 41.3, "mean_absolute_difference_in_changes_between_members_as_percent_of_their_mean_size": 3.8}, "rev-vdW-DF2 against r²SCAN+rVV10": {"on_each_member's_sign": {"agree": 2, "disagree": 0}, "on_each_pair's_order": {"agree": 1, "disagree": 0}, "mean_difference": 0.0, "mean_absolute_difference_as_percent_of_the_mean_size": 4.3, "mean_absolute_difference_in_changes_between_members_as_percent_of_their_mean_size": 7.7}, "RPBE against r²SCAN+rVV10": {"on_each_member's_sign": {"agree": 2, "disagree": 0}, "on_each_pair's_order": {"agree": 1, "disagree": 0}, "mean_difference": 0.045, "mean_absolute_difference_as_percent_of_the_mean_size": 19.6, "mean_absolute_difference_in_changes_between_members_as_percent_of_their_mean_size": 11.5}}}, {"quantity": "the largest rise on the whole way from the reactants to the products, any desorption included, in eV", "methods_and_checks": ["Plane-wave PAW DFT on slabs in the DFT code, with no zero-point terms. A learned potential proposed the structures, r²SCAN+rVV10 converged them, and any other method is a single point on those. This sort of step missed our check against measurements. Against 3 measured activation energies of hydrides' and HCl's sticking on Si(001) and Ge(001), with zero-point terms added and the lowest of our mechanisms for each, r²SCAN+rVV10 was off by 0.33 eV on average (98% of their mean size), and too low in each. On the same structures the error was 0.26 eV (77%) in HSE06-D3(BJ), 0.21 eV (62%) in rev-vdW-DF2, 0.19 eV (57%) in RPBE. An apparent activation energy of sticking is only a rough measure of the saddle's energy from the gas. RPBE has no dispersion term, so can put a state that dispersion binds, as it does a large adsorbed molecule, far too high. The methods' agreement is therefore also counted without it."], "members": [{"member": "(001)-2×1 with rebonded SB steps, at two neighbouring rebonded atoms at a step's foot (bare Si and bare Si)", "note": "Its own record lists a doubt.", "r²SCAN+rVV10": 0.1, "HSE06-D3(BJ)": 0.19, "rev-vdW-DF2": 0.11, "RPBE": 0.16}, {"member": "(001)-2×1, at the two atoms of one dimer (bare Si and bare Si)", "r²SCAN+rVV10": 0.36, "HSE06-D3(BJ)": 0.46, "rev-vdW-DF2": 0.35, "RPBE": 0.39}], "agreement": {"margin": 0.03, "all methods but RPBE": {"on_each_member's_sign": {"agree": 2, "disagree": 0}, "on_each_pair's_order": {"agree": 1, "disagree": 0}}, "all methods": {"on_each_member's_sign": {"agree": 2, "disagree": 0}, "on_each_pair's_order": {"agree": 1, "disagree": 0}}, "HSE06-D3(BJ) against r²SCAN+rVV10": {"on_each_member's_sign": {"agree": 2, "disagree": 0}, "on_each_pair's_order": {"agree": 1, "disagree": 0}, "mean_difference": 0.095, "mean_absolute_difference_as_percent_of_the_mean_size": 41.3, "mean_absolute_difference_in_changes_between_members_as_percent_of_their_mean_size": 3.8}, "rev-vdW-DF2 against r²SCAN+rVV10": {"on_each_member's_sign": {"agree": 2, "disagree": 0}, "on_each_pair's_order": {"agree": 1, "disagree": 0}, "mean_difference": 0.0, "mean_absolute_difference_as_percent_of_the_mean_size": 4.3, "mean_absolute_difference_in_changes_between_members_as_percent_of_their_mean_size": 7.7}, "RPBE against r²SCAN+rVV10": {"on_each_member's_sign": {"agree": 2, "disagree": 0}, "on_each_pair's_order": {"agree": 1, "disagree": 0}, "mean_difference": 0.045, "mean_absolute_difference_as_percent_of_the_mean_size": 19.6, "mean_absolute_difference_in_changes_between_members_as_percent_of_their_mean_size": 11.5}}}, {"quantity": "the saddle's energy from the gas, in eV", "methods_and_checks": ["Plane-wave PAW DFT on slabs in the DFT code, with no zero-point terms. A learned potential proposed the structures, r²SCAN+rVV10 converged them, and any other method is a single point on those. This sort of step missed our check against measurements. Against 3 measured activation energies of hydrides' and HCl's sticking on Si(001) and Ge(001), with zero-point terms added and the lowest of our mechanisms for each, r²SCAN+rVV10 was off by 0.33 eV on average (98% of their mean size), and too low in each. On the same structures the error was 0.26 eV (77%) in HSE06-D3(BJ), 0.21 eV (62%) in rev-vdW-DF2, 0.19 eV (57%) in RPBE. An apparent activation energy of sticking is only a rough measure of the saddle's energy from the gas. RPBE has no dispersion term, so can put a state that dispersion binds, as it does a large adsorbed molecule, far too high. The methods' agreement is therefore also counted without it."], "members": [{"member": "(001)-2×1 with rebonded SB steps, at two neighbouring rebonded atoms at a step's foot (bare Si and bare Si)", "note": "Its own record lists a doubt.", "r²SCAN+rVV10": -0.85, "HSE06-D3(BJ)": -0.74, "rev-vdW-DF2": -0.69, "RPBE": -0.31}, {"member": "(001)-2×1, at the two atoms of one dimer (bare Si and bare Si)", "r²SCAN+rVV10": -0.58, "HSE06-D3(BJ)": -0.43, "rev-vdW-DF2": -0.44, "RPBE": -0.06}], "agreement": {"margin": 0.03, "all methods but RPBE": {"on_each_member's_sign": {"agree": 2, "disagree": 0}, "on_each_pair's_order": {"agree": 1, "disagree": 0}}, "all methods": {"on_each_member's_sign": {"agree": 2, "disagree": 0}, "on_each_pair's_order": {"agree": 1, "disagree": 0}}, "HSE06-D3(BJ) against r²SCAN+rVV10": {"on_each_member's_sign": {"agree": 2, "disagree": 0}, "on_each_pair's_order": {"agree": 1, "disagree": 0}, "mean_difference": 0.13, "mean_absolute_difference_as_percent_of_the_mean_size": 18.2, "mean_absolute_difference_in_changes_between_members_as_percent_of_their_mean_size": 14.8}, "rev-vdW-DF2 against r²SCAN+rVV10": {"on_each_member's_sign": {"agree": 2, "disagree": 0}, "on_each_pair's_order": {"agree": 1, "disagree": 0}, "mean_difference": 0.15, "mean_absolute_difference_as_percent_of_the_mean_size": 21.0, "mean_absolute_difference_in_changes_between_members_as_percent_of_their_mean_size": 7.4}, "RPBE against r²SCAN+rVV10": {"on_each_member's_sign": {"agree": 2, "disagree": 0}, "on_each_pair's_order": {"agree": 1, "disagree": 0}, "mean_difference": 0.53, "mean_absolute_difference_as_percent_of_the_mean_size": 74.1, "mean_absolute_difference_in_changes_between_members_as_percent_of_their_mean_size": 7.4}}}, {"quantity": "the adsorption energy, in eV", "methods_and_checks": ["Plane-wave PAW DFT on slabs in the DFT code, with no zero-point terms. A learned potential proposed the structures, r²SCAN+rVV10 converged them, and any other method is a single point on those. This sort of step missed our check against measurements. Against 3 measured activation energies of hydrides' and HCl's sticking on Si(001) and Ge(001), with zero-point terms added and the lowest of our mechanisms for each, r²SCAN+rVV10 was off by 0.33 eV on average (98% of their mean size), and too low in each. On the same structures the error was 0.26 eV (77%) in HSE06-D3(BJ), 0.21 eV (62%) in rev-vdW-DF2, 0.19 eV (57%) in RPBE. An apparent activation energy of sticking is only a rough measure of the saddle's energy from the gas. RPBE has no dispersion term, so can put a state that dispersion binds, as it does a large adsorbed molecule, far too high. The methods' agreement is therefore also counted without it."], "members": [{"member": "(001)-2×1 with rebonded SB steps, at two neighbouring rebonded atoms at a step's foot (bare Si and bare Si)", "note": "Its own record lists a doubt.", "r²SCAN+rVV10": -0.95, "HSE06-D3(BJ)": -0.93, "rev-vdW-DF2": -0.8, "RPBE": -0.47}, {"member": "(001)-2×1, at the two atoms of one dimer (bare Si and bare Si)", "r²SCAN+rVV10": -0.94, "HSE06-D3(BJ)": -0.89, "rev-vdW-DF2": -0.79, "RPBE": -0.45}], "agreement": {"margin": 0.03, "all methods but RPBE": {"on_each_member's_sign": {"agree": 2, "disagree": 0}, "on_each_pair's_order": {"agree": 0, "disagree": 0, "too_close_to_tell": 1}}, "all methods": {"on_each_member's_sign": {"agree": 2, "disagree": 0}, "on_each_pair's_order": {"agree": 0, "disagree": 0, "too_close_to_tell": 1}}, "HSE06-D3(BJ) against r²SCAN+rVV10": {"on_each_member's_sign": {"agree": 2, "disagree": 0}, "on_each_pair's_order": {"agree": 0, "disagree": 0, "too_close_to_tell": 1}, "mean_difference": 0.035, "mean_absolute_difference_as_percent_of_the_mean_size": 3.7, "mean_absolute_difference_in_changes_between_members_as_percent_of_their_mean_size": null}, "rev-vdW-DF2 against r²SCAN+rVV10": {"on_each_member's_sign": {"agree": 2, "disagree": 0}, "on_each_pair's_order": {"agree": 0, "disagree": 0, "too_close_to_tell": 1}, "mean_difference": 0.15, "mean_absolute_difference_as_percent_of_the_mean_size": 15.9, "mean_absolute_difference_in_changes_between_members_as_percent_of_their_mean_size": null}, "RPBE against r²SCAN+rVV10": {"on_each_member's_sign": {"agree": 2, "disagree": 0}, "on_each_pair's_order": {"agree": 0, "disagree": 0, "too_close_to_tell": 1}, "mean_difference": 0.485, "mean_absolute_difference_as_percent_of_the_mean_size": 51.3, "mean_absolute_difference_in_changes_between_members_as_percent_of_their_mean_size": null}}}, {"quantity": "the reaction energy, in eV", "methods_and_checks": ["Plane-wave PAW DFT on slabs in the DFT code, with no zero-point terms. A learned potential proposed the structures, r²SCAN+rVV10 converged them, and any other method is a single point on those. This sort of step missed our check against measurements. Against 3 measured activation energies of hydrides' and HCl's sticking on Si(001) and Ge(001), with zero-point terms added and the lowest of our mechanisms for each, r²SCAN+rVV10 was off by 0.33 eV on average (98% of their mean size), and too low in each. On the same structures the error was 0.26 eV (77%) in HSE06-D3(BJ), 0.21 eV (62%) in rev-vdW-DF2, 0.19 eV (57%) in RPBE. An apparent activation energy of sticking is only a rough measure of the saddle's energy from the gas. RPBE has no dispersion term, so can put a state that dispersion binds, as it does a large adsorbed molecule, far too high. The methods' agreement is therefore also counted without it."], "members": [{"member": "(001)-2×1 with rebonded SB steps, at two neighbouring rebonded atoms at a step's foot (bare Si and bare Si)", "note": "Its own record lists a doubt.", "r²SCAN+rVV10": -2.96, "HSE06-D3(BJ)": -2.81, "rev-vdW-DF2": -2.62, "RPBE": -2.31}, {"member": "(001)-2×1, at the two atoms of one dimer (bare Si and bare Si)", "r²SCAN+rVV10": -2.71, "HSE06-D3(BJ)": -2.52, "rev-vdW-DF2": -2.41, "RPBE": -2.07}], "agreement": {"margin": 0.03, "all methods but RPBE": {"on_each_member's_sign": {"agree": 2, "disagree": 0}, "on_each_pair's_order": {"agree": 1, "disagree": 0}}, "all methods": {"on_each_member's_sign": {"agree": 2, "disagree": 0}, "on_each_pair's_order": {"agree": 1, "disagree": 0}}, "HSE06-D3(BJ) against r²SCAN+rVV10": {"on_each_member's_sign": {"agree": 2, "disagree": 0}, "on_each_pair's_order": {"agree": 1, "disagree": 0}, "mean_difference": 0.17, "mean_absolute_difference_as_percent_of_the_mean_size": 6.0, "mean_absolute_difference_in_changes_between_members_as_percent_of_their_mean_size": 16.0}, "rev-vdW-DF2 against r²SCAN+rVV10": {"on_each_member's_sign": {"agree": 2, "disagree": 0}, "on_each_pair's_order": {"agree": 1, "disagree": 0}, "mean_difference": 0.32, "mean_absolute_difference_as_percent_of_the_mean_size": 11.3, "mean_absolute_difference_in_changes_between_members_as_percent_of_their_mean_size": 16.0}, "RPBE against r²SCAN+rVV10": {"on_each_member's_sign": {"agree": 2, "disagree": 0}, "on_each_pair's_order": {"agree": 1, "disagree": 0}, "mean_difference": 0.645, "mean_absolute_difference_as_percent_of_the_mean_size": 22.8, "mean_absolute_difference_in_changes_between_members_as_percent_of_their_mean_size": 4.0}}}]}